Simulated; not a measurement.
{"material": "amorphous Mg₀.₆Lu₀.₄O₁.₂ on 4H-SiC", "family": "amorphous insulators on GaN and silicon carbide", "design": {"channel": "4H-SiC", "host": "Mg", "guest": "Lu", "share": 0.4, "nitrogen": 0}, "what": "one cell of amorphous Mg₀.₆Lu₀.₄O₁.₂", "formula": "Lu20Mg30O60", "method": "Quenched from the melt with the learned potential PET-MAD, which also gave the vibrations, and relaxed with its cell in r²SCAN (our DFT code). The gap with vibrations is from one snapshot, so its difference from the gap at rest is noisy. A gap is at Γ. It passes over one filled level for every 20 anions, and up to as many empty ones that are spread over fewer than ten atoms. The optical permittivity is from r²SCAN in VASP.", "check_against_measurements": {"summary": "Barriers for holes were compared with 18 photoemission values from three groups, mostly of simple oxides on GaN. A change of insulator within one group's values was 0.63 eV off, against 1.03 eV for predicting no change, but among the metal oxides alone it was hardly better than predicting no change. Barriers for electrons failed the same check (1.6 eV off, no better than no change), and oxynitrides, the interface's own dipole and the other properties are unchecked.", "properties": {"barrier for holes": {"bar": "missed, with an error in a change of 0.63 eV, where 0.5 was allowed and predicting no change gives 1.03", "least_change_taken_as_resolved": "0.65 eV"}}, "failed": {"barrier for electrons": "an error in a change of 1.63 eV, against a bar of 0.50 and 1.60 for predicting no change"}}, "known_limit": "Against 12 measured cases on GaN and SiC, ten of this method's conduction edges were within about 0.8 eV, as often high as low. MgO's was about 3 eV too low, and that of an oxide of Al and Ti 1.5 eV too high. So a change in the barrier for electrons between insulators was no better than predicting none.", "caveats": ["By our own rule, a cell is partly crystallised if its cations' strongest Bragg peak is over half a perfect crystal's. Glassy ones have 0.15 to 0.4 of it, and some lie between.", "The hybrid's gaps of these glasses can miss those of real films by about 2 eV either way. Silica's is 9.9 eV against a measured 8.9 (Afanas'ev and Stesmans, 2000), and MgO's barriers on GaN are 2.3 eV for holes and 0.1 for electrons, against a measured 1.2 and 2.8 (Supardan and colleagues, 2019)."], "quench_ps": 14.1, "partly_crystallised": false, "density_g_cm3": 6.236, "optical_permittivity_zz": 3.31, "gap_ev": {"r2scan": 3.801, "hse06": 4.883, "dielectric_dependent_pbe0": 6.108, "dielectric_dependent_pbe0_with_vibrations": 5.909}, "cations": {"Lu": {"anions_around": 6.2, "median_bond_angstrom": 2.232}, "Mg": {"anions_around": 4.533, "median_bond_angstrom": 2.013}}, "largest_force_left_ev_angstrom": 0.048, "structure_from_learned_potential": {"lattice_angstrom": [[11.139, 0.0, 0.0], [0.0, 11.139, 0.0], [0.0, 0.0, 11.139]], "sites_fractional": [["O", 0.9743, 0.8325, 0.3831], ["O", 0.1006, 0.8758, 0.8824], ["O", 0.6156, 0.7317, 0.0557], ["Mg", 0.6987, 0.5445, 0.9109], ["O", 0.8366, 0.5607, 0.0342], ["Lu", 0.194, 0.3004, 0.9329], ["O", 0.225, 0.6911, 0.7019], ["O", 0.4293, 0.2171, 0.7689], ["O", 0.3888, 0.221, 0.2743], ["Mg", 0.9133, 0.2396, 0.9726], ["O", 0.5186, 0.7968, 0.4427], ["Lu", 0.6845, 0.6807, 0.4181], ["O", 0.9645, 0.3404, 0.6068], ["Mg", 0.9539, 0.9304, 0.9836], ["Lu", 0.4695, 0.3189, 0.0982], ["Mg", 0.6436, 0.4987, 0.6392], ["Lu", 0.3882, 0.3612, 0.637], ["Mg", 0.8563, 0.9164, 0.2534], ["Lu", 0.1463, 0.767, 0.5308], ["Mg", 0.0703, 0.716, 0.8011], ["Lu", 0.7401, 0.4498, 0.1719], ["O", 0.3681, 0.7306, 0.8983], ["O", 0.1775, 0.1006, 0.3123], ["Lu", 0.7554, 0.1738, 0.2702], ["O", 0.7893, 0.1759, 0.8717], ["O", 0.2971, 0.6644, 0.4555], ["O", 0.1193, 0.363, 0.1057], ["O", 0.3334, 0.427, 0.9789], ["O", 0.121, 0.5698, 0.2607], ["O", 0.9798, 0.7946, 0.6574], ["O", 0.9336, 0.0731, 0.3069], ["Lu", 0.0491, 0.1886, 0.1929], ["Mg", 0.9877, 0.526, 0.9477], ["O", 0.6428, 0.0785, 0.4062], ["O", 0.4397, 0.964, 0.2453], ["O", 0.3497, 0.6982, 0.1514], ["Mg", 0.0088, 0.4336, 0.2293], ["Mg", 0.8143, 0.0613, 0.7418], ["Mg", 0.935, 0.6235, 0.6154], ["Mg", 0.1046, 0.2831, 0.6916], ["Mg", 0.8851, 0.4326, 0.4617], ["O", 0.0492, 0.5992, 0.4902], ["O", 0.7403, 0.8357, 0.5747], ["O", 0.8746, 0.5244, 0.3011], ["O", 0.9491, 0.5865, 0.7843], ["Mg", 0.8913, 0.4138, 0.75], ["O", 0.5709, 0.3355, 0.5716], ["Lu", 0.5061, 0.4258, 0.3698], ["Mg", 0.0957, 0.9295, 0.2693], ["O", 0.8771, 0.293, 0.1503], ["O", 0.7409, 0.0238, 0.1436], ["O", 0.5527, 0.5655, 0.5012], ["O", 0.2152, 0.875, 0.3838], ["Mg", 0.3087, 0.0754, 0.1864], ["Lu", 0.6227, 0.2539, 0.7967], ["O", 0.2047, 0.9331, 0.6291], ["Mg", 0.2437, 0.2602, 0.3842], ["Mg", 0.7953, 0.7176, 0.1106], ["Lu", 0.5469, 0.7951, 0.8792], ["O", 0.6196, 0.5655, 0.2736], ["O", 0.4066, 0.0572, 0.5188], ["O", 0.2284, 0.3902, 0.7527], ["Mg", 0.4772, 0.0982, 0.3604], ["Mg", 0.6771, 0.2065, 0.5251], ["O", 0.3212, 0.4015, 0.4608], ["Mg", 0.1803, 0.0385, 0.9529], ["O", 0.002, 0.3583, 0.8798], ["O", 0.1852, 0.1862, 0.5525], ["O", 0.0671, 0.3202, 0.3529], ["Mg", 0.2382, 0.0247, 0.4683], ["Lu", 0.3075, 0.0925, 0.6946], ["O", 0.7296, 0.7979, 0.2654], ["O", 0.4724, 0.84, 0.6919], ["Lu", 0.2453, 0.5201, 0.1285], ["O", 0.8308, 0.9245, 0.8529], ["O", 0.6626, 0.104, 0.668], ["Mg", 0.5143, 0.5993, 0.1315], ["Lu", 0.5773, 0.9476, 0.5621], ["Lu", 0.3014, 0.5547, 0.8324], ["Mg", 0.1942, 0.5216, 0.4212], ["Lu", 0.2334, 0.7865, 0.0224], ["Lu", 0.9851, 0.1867, 0.4789], ["Lu", 0.3679, 0.7916, 0.3208], ["O", 0.6199, 0.3111, 0.2446], ["O", 0.9387, 0.0464, 0.6137], ["O", 0.9393, 0.8277, 0.1247], ["Mg", 0.6976, 0.0695, 0.9791], ["Lu", 0.4326, 0.6774, 0.5866], ["O", 0.814, 0.2684, 0.4324], ["O", 0.3258, 0.9838, 0.8555], ["Mg", 0.7998, 0.787, 0.7432], ["O", 0.5953, 0.4676, 0.0364], ["O", 0.7913, 0.5561, 0.549], ["O", 0.675, 0.6802, 0.8001], ["O", 0.5593, 0.9605, 0.9746], ["Lu", 0.597, 0.8979, 0.1578], ["Mg", 0.8966, 0.8948, 0.529], ["O", 0.4486, 0.5244, 0.7131], ["O", 0.0185, 0.1021, 0.0217], ["O", 0.7182, 0.4197, 0.7815], ["Mg", 0.4394, 0.0906, 0.9325], ["O", 0.1451, 0.6182, 0.963], ["O", 0.4038, 0.4682, 0.2134], ["Mg", 0.3047, 0.8407, 0.7604], ["Mg", 0.0597, 0.972, 0.7258], ["Mg", 0.9861, 0.661, 0.3297], ["O", 0.303, 0.1653, 0.0295], ["O", 0.1984, 0.9448, 0.1187], ["O", 0.5694, 0.2018, 0.9771], ["O", 0.1439, 0.1421, 0.7994]]}, "structure_after_r2scan": {"lattice_angstrom": [[11.186, -0.089, -0.11], [-0.089, 11.137, 0.002], [-0.11, 0.002, 11.093]], "sites_fractional": [["O", 0.9738, 0.8281, 0.3865], ["O", 0.0909, 0.8799, 0.883], ["O", 0.6245, 0.7312, 0.0488], ["Mg", 0.6994, 0.5447, 0.9129], ["O", 0.84, 0.5657, 0.0373], ["Lu", 0.1914, 0.3006, 0.9357], ["O", 0.2196, 0.6928, 0.7059], ["O", 0.4289, 0.2107, 0.7686], ["O", 0.3881, 0.2245, 0.2731], ["Mg", 0.9099, 0.2393, 0.9745], ["O", 0.5208, 0.7955, 0.4359], ["Lu", 0.6874, 0.6835, 0.4196], ["O", 0.9647, 0.3435, 0.6108], ["Mg", 0.9487, 0.9313, 0.9806], ["Lu", 0.465, 0.3212, 0.0968], ["Mg", 0.6497, 0.5074, 0.6501], ["Lu", 0.3905, 0.3601, 0.6386], ["Mg", 0.8542, 0.9222, 0.2597], ["Lu", 0.1458, 0.7657, 0.5283], ["Mg", 0.0698, 0.7198, 0.8052], ["Lu", 0.7401, 0.4517, 0.172], ["O", 0.3854, 0.7282, 0.8893], ["O", 0.1767, 0.1001, 0.3057], ["Lu", 0.751, 0.1777, 0.2739], ["O", 0.7859, 0.1669, 0.8757], ["O", 0.2984, 0.6658, 0.4579], ["O", 0.1202, 0.3645, 0.1093], ["O", 0.33, 0.4304, 0.9806], ["O", 0.1226, 0.5727, 0.2616], ["O", 0.98, 0.7913, 0.6554], ["O", 0.925, 0.0806, 0.3164], ["Lu", 0.0435, 0.1874, 0.1973], ["Mg", 0.9906, 0.5282, 0.9528], ["O", 0.6384, 0.0828, 0.4076], ["O", 0.4389, 0.9648, 0.2438], ["O", 0.3569, 0.7051, 0.1457], ["Mg", 0.0101, 0.4328, 0.2315], ["Mg", 0.8093, 0.0498, 0.7463], ["Mg", 0.9457, 0.6168, 0.6185], ["Mg", 0.1064, 0.2819, 0.6907], ["Mg", 0.8837, 0.4344, 0.4647], ["O", 0.0531, 0.593, 0.4917], ["O", 0.7387, 0.8369, 0.5695], ["O", 0.8764, 0.5214, 0.303], ["O", 0.9488, 0.5878, 0.7896], ["Mg", 0.8936, 0.4134, 0.7547], ["O", 0.5753, 0.3349, 0.589], ["Lu", 0.5067, 0.4283, 0.3667], ["Mg", 0.0927, 0.9091, 0.2488], ["O", 0.8723, 0.2938, 0.1512], ["O", 0.7346, 0.0252, 0.1502], ["O", 0.5586, 0.5637, 0.5029], ["O", 0.2101, 0.8708, 0.376], ["Mg", 0.3064, 0.0756, 0.1838], ["Lu", 0.6236, 0.2514, 0.7944], ["O", 0.2025, 0.931, 0.6251], ["Mg", 0.2431, 0.2601, 0.3826], ["Mg", 0.8, 0.7235, 0.1114], ["Lu", 0.561, 0.7973, 0.8713], ["O", 0.6228, 0.5668, 0.2735], ["O", 0.4018, 0.0549, 0.5147], ["O", 0.2306, 0.3879, 0.7529], ["Mg", 0.4738, 0.1003, 0.3588], ["Mg", 0.6757, 0.2092, 0.5296], ["O", 0.3246, 0.4011, 0.4604], ["Mg", 0.1749, 0.0388, 0.9527], ["O", 0.0017, 0.359, 0.8856], ["O", 0.1835, 0.1847, 0.5517], ["O", 0.0674, 0.3194, 0.3561], ["Mg", 0.2322, 0.0225, 0.4607], ["Lu", 0.3032, 0.0901, 0.692], ["O", 0.7317, 0.7982, 0.2647], ["O", 0.4774, 0.8435, 0.6867], ["Lu", 0.245, 0.5283, 0.1274], ["O", 0.8192, 0.9072, 0.8524], ["O", 0.6616, 0.0994, 0.668], ["Mg", 0.518, 0.6013, 0.1279], ["Lu", 0.5782, 0.9495, 0.5554], ["Lu", 0.3013, 0.5555, 0.8298], ["Mg", 0.1967, 0.5196, 0.4229], ["Lu", 0.2525, 0.7973, 0.0061], ["Lu", 0.9798, 0.1884, 0.4831], ["Lu", 0.365, 0.793, 0.3184], ["O", 0.618, 0.3147, 0.2461], ["O", 0.936, 0.0453, 0.6179], ["O", 0.9441, 0.841, 0.1324], ["Mg", 0.687, 0.0774, 0.9889], ["Lu", 0.44, 0.6759, 0.5838], ["O", 0.8103, 0.2717, 0.4375], ["O", 0.3183, 0.9747, 0.8594], ["Mg", 0.8014, 0.7732, 0.7342], ["O", 0.595, 0.4685, 0.036], ["O", 0.7961, 0.5609, 0.5521], ["O", 0.6705, 0.6667, 0.7847], ["O", 0.5543, 0.9606, 0.9759], ["Lu", 0.5943, 0.8939, 0.1583], ["Mg", 0.8975, 0.8931, 0.53], ["O", 0.4451, 0.5258, 0.7121], ["O", 0.0171, 0.1033, 0.023], ["O", 0.7236, 0.4164, 0.7894], ["Mg", 0.435, 0.0904, 0.9308], ["O", 0.1513, 0.6266, 0.9636], ["O", 0.4047, 0.4748, 0.2127], ["Mg", 0.3137, 0.8381, 0.7515], ["Mg", 0.061, 0.9709, 0.7245], ["Mg", 0.9869, 0.6566, 0.3344], ["O", 0.3032, 0.1667, 0.027], ["O", 0.2039, 0.942, 0.1129], ["O", 0.5651, 0.2054, 0.9782], ["O", 0.1434, 0.1403, 0.7983]]}, "run_times": ["r²SCAN and HSE06 on the channel's crystal in our DFT code (8 atoms): 8 s on 16 vCPUs (Intel Xeon).", "melt, quench and vibrations of the glass with PET-MAD, 6 runs (110 atoms): 1,781 to 2,614 s each on 4 vCPUs (AMD EPYC).", "r²SCAN relaxation of the glass in our DFT code, 6 runs (110 atoms): 195 to 637 s each on 16 vCPUs (Intel Xeon).", "levels of the glass in our DFT code, once with HSE06 and twice with dielectric-dependent PBE0, 6 runs (110 atoms): 426 to 888 s each on 16 vCPUs (AMD EPYC, Intel Xeon).", "melt and quench of the insulator on the channel with PET-MAD, 10 runs (290 atoms): 672 to 1,357 s each on 16 vCPUs (AMD EPYC, Intel Xeon).", "r²SCAN relaxation of the stack in our DFT code, 10 runs (386 atoms): 282 to 606 s each on 16 vCPUs (Intel Xeon)."]}